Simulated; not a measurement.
{"formula": "Na2WCl6", "space_group": "P2_1/c", "property": "altermagnetism and spin splitting", "method": {"name": "r²SCAN+U+rVV10 (U = 3 eV on W)", "program": "dft", "known_error": "Its classing of a given order agreed with a second analysis for all 137 antiferromagnets in our tests, so it is as sure as the calculated order and structure."}, "notes": ["These values belong to the calculated collinear order, which may well not be the real one, and another order would have others.", "In the calculated order, spins are opposed in half of the W–W pairs at 6.48 Å and in all at 6.54 Å. The real crystal's pattern can be another.", "The values leave out spin–orbit coupling.", "The remaining notes are on the crystal's structure and ground state.", "The magnetic orders were compared without spin–orbit coupling, which is strong on W, and can change which is lowest.", "r²SCAN+U+rVV10 can choose the wrong magnetic order, or give one to a crystal that really has none."], "caution": "The crystal's structure or ground state is in some doubt; see the notes after the results.", "structure": {"cell": {"a": 6.541, "b": 6.872, "c": 10.983, "beta": 121.02}, "sites": [["Na", "4e", 0.3221, 0.1047, 0.7768], ["W", "2a", 0, 0, 0], ["Cl", "4e", 0.0938, 0.0341, 0.239], ["Cl", "4e", 0.2239, 0.7059, 0.0614], ["Cl", "4e", 0.3585, 0.1859, 0.0598]], "relaxed_in": "r²SCAN+U+rVV10 (U = 3 eV on W)", "starting_structure": "a calculated one from the Alexandria database"}, "values": {"is_altermagnet": false, "largest_spin_moment_within_a_sphere_μB": 1.27, "best_other_order_less_best_altermagnet_meV_per_magnetic_atom": -1.1}, "ground_state": {"method": "r²SCAN+U+rVV10", "program": "dft", "energy_above_hull_meV_per_atom": 0, "magnetic_order": "antiferromagnetic"}, "notes_on_the_results": {"notes": ["It isn't an altermagnet, since a translation takes one spin's atoms to the other's, which makes the two spins' bands the same at every k-point. Of the orders that were searched, the best altermagnet lies 1.1 meV per W higher. That compares the best order of each sort on the structure and k-points of the search's rougher runs, and so leaves out what each gains by relaxing.", "The remaining notes are on the crystal's structure and ground state.", "The gap in r²SCAN+U+rVV10 may be too narrow, but a U on Mo or W can also open a gap in a crystal that is really a metal."]}}